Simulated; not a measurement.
{"formula": "Ag3Sb", "space_group": "Pmm2", "property": "electron–phonon coupling and superconductivity", "method": {"name": "Harmonic phonons and their coupling to the electrons by linear response in PBEsol, with spin–orbit coupling, and then the isotropic Eliashberg equations, with an assumed μ* of 0.13, the conventional value (arXiv:cond-mat/9604124), which we take at the phonons' root mean square energy", "program": "dft", "known_error": "In our tests on 11 heavy superconductors it gave 0.4 to 3.4 times the measured transition temperatures, and typically 0.8 times."}, "notes": ["The mesh of phonons stands for a supercell 11 Å wide. The electrons' smearing of 0.4 eV, with which the phonons were calculated, can hide a weak charge-density wave. For the sums over the Fermi surface, the phonons and their coupling were interpolated onto a much denser mesh.", "Our own script gets the gap at 0 K, which is Δ and not 2Δ, from the isotropic transition by Mitrović's fit, the coherence length from that gap, and the penetration depth from λ and the plasma energy, as means over directions for a crystal without defects.", "It's in PBEsol since we don't run r²SCAN's linear response with spin–orbit coupling.", "The remaining notes are on the crystal's structure and ground state.", "A real form can lie above another if it is made at high pressure or temperature. DFT can also misrank two forms, as r²SCAN puts rutile above anatase, and hcp Co above bcc."], "caution": "Some of these results are doubtful; see the notes after them.", "structure": {"cell": {"a": 3.261, "b": 4.681, "c": 5.165}, "sites": [["Ag", "1a", 0, 0, 0], ["Ag", "1b", 0, 0.5, 0.329], ["Ag", "1c", 0.5, 0, 0.4712], ["Sb", "1d", 0.5, 0.5, 0.82]], "relaxed_in": "r²SCAN", "starting_structure": "a calculated one from the Materials Project"}, "values": {"electron_phonon_coupling_lambda": 0.62, "lambda_by_the_element_that_moves": {"Ag": 0.45, "Sb": 0.17}, "three_lowest_branches_share_of_lambda_percent": 59, "most_strongly_coupled_share_of_the_zone_that_gives_half_of_lambda_percent": 36, "superconducting_temperature_K": 1.1, "superconducting_temperature_at_other_mu_star_K": {"0.10": 1.6, "0.16": 0.7}, "superconducting_temperature_anisotropic_K": 1.2, "superconducting_temperature_by_mcmillans_formula_K": 1.3, "superconducting_temperature_by_allen_and_dynes_formula_K": 1.3, "superconducting_gap_meV": 0.17, "gap_spread_percent": 64, "london_penetration_depth_nm": 40, "coherence_length_nm": 790, "sommerfeld_coefficient_with_phonon_enhancement_mJ_per_K2_per_mol_of_formula_units": 4.4, "states_of_both_spins_at_fermi_level_per_eV_per_atom": 0.28, "plasma_energy_eV": 6.3, "root_mean_square_fermi_speed_1e6_m_per_s": 1.01, "coupling_weighted_logarithmic_mean_phonon_energy_meV": 6.0, "coupling_weighted_root_mean_square_phonon_energy_meV": 8.6, "lambda_times_mean_square_phonon_energy_meV2": 46, "phonon_energy_below_which_half_of_lambda_lies_meV": 6.2, "highest_phonon_energy_meV": 19}, "ground_state": {"method": "r²SCAN", "program": "dft", "energy_above_hull_meV_per_atom": 115, "magnetic_order": "none"}, "notes_on_the_results": {"notes": ["A separate calculation in r²SCAN, without spin–orbit coupling, found an imaginary harmonic phonon, of 5.2i meV. So the crystal may distort, or its softest phonons may depend much on the method or the meshes, and these values may be well off.", "The values aren't for the structure given, but for the one to which it relaxes again in PBEsol without spin–orbit coupling, where its volume is 4.3% smaller and its cell's proportions change by 2%.", "The anisotropic transition temperature is from equations that let the gap vary over the Fermi surface, and follow the density of states away from the Fermi level. At a quarter of that temperature, the middle 90% of the states at the Fermi level have gaps of 0.13 to 0.24 meV, a spread of 64% of their mean.", "With an eighth of the points on the mesh for the Fermi surface, λ comes out within 1%, and the transition within 0.1 K. The full mesh's density of states is within 3% of the converged one. The phonons' own mesh wasn't refined.", "The remaining notes are on the crystal's structure and ground state.", "Another structure of this formula, a measured one (COD 1510041) in space group Pmmn, lies 70 meV per atom below the crystal."]}, "run_times": {"this_property": ["PBEsol single point (4 atoms, 120 k-points): 4 s on 4 vCPUs (AMD EPYC).", "PBEsol relaxation (4 atoms, 480 k-points, 9 steps): 16 s on 4 vCPUs (AMD EPYC).", "PBEsol relaxation (4 atoms, 2,700 k-points, 6 steps): 20 s on 16 vCPUs (AMD EPYC).", "PBEsol+SOC DFPT electron–phonon coupling with its ground state, Boltzmann resistivity and Eliashberg equations (4 atoms, 432 k-points, 16-point q-mesh, 8,192-point fine k- and q-mesh): 25 min on 60 vCPUs (Intel Xeon).", "Together these used 25 vCPU-hours."]}}